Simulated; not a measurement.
{"formula": "Sc2SnS", "space_group": "R-3m", "property": "optical response and colour of a metal", "method": {"name": "r²SCAN", "program": "dft", "known_error": "In our tests on 21 metals, its reflectance near 633 nm missed the measured one by 4 percentage points in the median, but by 19 to 28 in copper, TiN and AuAl₂, and in an earlier test by 38 in VN."}, "notes": ["The spectrum is that of independent particles, without local fields or spin–orbit coupling. The free electrons' damping isn't calculated, but taken as 0.1 eV. The transitions between bands are smeared by 0.1 eV, and their lifetimes, which would smooth peaks and dips, are left out.", "A reflectance is a flat surface's at normal incidence, and the colour is that of its mirror reflection in daylight. They and ε are means over polarisations. The film is free-standing and has that mean ε, and the sunlight is AM1.5G. The sphere is far smaller than the wavelength, and a value for a range is a mean over photon energy.", "The lowest plasmon is taken as the first energy at which ε₁ rises through zero with an ε₂ under 2, or under 5 if that zero is sharp. The strongest peak of energy loss can lie far higher. Over 8 eV ε₁ often grazes zero, so the plasmon can be many eV wide, and another zero could have counted. Its energy hasn't been tested against measurement."], "values": {"unscreened_plasma_energy_of_free_electrons_eV": 3.76, "least_unscreened_plasma_energy_over_polarisations_eV": 2.64, "polarisation_of_plasmon_and_onset": "across c", "lowest_plasmon_eV": 16.48, "interband_onset_eV": null, "reflectance_percent": {"450 nm": 49, "550 nm": 57, "633 nm": 59, "650 nm": 59}, "permittivity_at_633_nm": {"ε1": -3.8, "ε2": 17}, "interband_ε2": {"0.5 eV": 39, "0.75 eV": 36, "1 eV": 32, "1.25 eV": 28, "1.5 eV": 28, "2 eV": 17, "3 eV": 8.2, "5 eV": 8.7}, "plasmonic_quality_−ε1/ε2_at_633_nm": 0.22, "colour_CIELAB": {"L*": 80, "a*": -2, "b*": 8, "C*": 8}, "sunlight_absorbed_by_an_opaque_piece_percent": 42, "daylight_through_a_10_nm_film_percent": 29, "width_of_hyperbolic_range_eV": 0.0, "absorption_of_a_small_sphere_in_water_um2_per_um3": {"400 to 700 nm": 22, "700 to 1350 nm": 4.7}, "mean_interband_ε2_from_800_to_2500_nm": 32}, "structure": {"cell": {"a": 3.617, "c": 22.004}, "sites": [["Sc", "6c", 0, 0, 0.2336], ["Sn", "3a", 0, 0, 0], ["S", "3b", 0, 0, 0.5]], "relaxed_in": "r²SCAN", "starting_structure": "a calculated one from the Alexandria database"}, "ground_state": {"method": "r²SCAN", "program": "dft", "energy_above_hull_meV_per_atom": 81, "magnetic_order": "none"}, "notes_on_the_results": {"notes": ["The free electrons' plasma energy is 3.76 eV (4.2 across c and 2.6 along c). The plasmon is given for light polarised across c, where the crystal conducts best. That polarisation's ε₁ first rises through zero at 4.64 eV, but with an ε₂ of 5.9 that is too damped to count as a plasmon. The lowest zero that is sharp, or has little loss, is the plasmon at 16.48 eV. By axis, the lowest plasmons are: none under 8 eV (a zero at 4.64 eV is too damped) across c and 6.19 eV (a zero at 0.58 eV is too damped) along c.", "Up to 8 eV, the mean ε₂ of the transitions between bands has a local peak of 8.8 at 5.1 eV. For light polarised across c, the ε₂ of the transitions between bands is already over 1 at 0.3 eV, the lowest energy that is looked at, so no onset is given. A clear window, in which it stays under 1 just above the plasmon, is looked for only where the plasmon lies under 5 eV.", "At 633 nm, by axis, ε is −9.5 + 16i across c and 7.7 + 19i along c. Depending on the polarisation, it reflects 64% across c and 48% along c, a contrast of 16 points.", "Between 0.5 and 5 eV, a small sphere of it in water absorbs with its most prominent peak at 4.34 eV, where its cross-section for each volume is 61 μm² per μm³ and ε is −1.7 + 6.0i for the polarisation that absorbs most. The sphere's plasmon needs ε₁ near −3.5 and a small ε₂.", "From 0.58 eV to 2.37 eV, ε₁ is negative for one polarisation and positive for another, and that is the widest of several such stretches. But to count as hyperbolic it has to be larger in size than ε₂ in both, and no such range is 0.05 eV wide. Within that stretch it comes nearest at 1.84 eV, where ε is −11 + 18i across c and 8.6 + 18i along c."]}, "run_times": {"this_property": ["r²SCAN single point with independent-particle optics (4 atoms, 722 k-points, 361-point k-mesh for the optics, 57 bands, k·p interpolation between the k-points): 49 s on 4 vCPUs (Intel Xeon)."]}}